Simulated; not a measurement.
{"formula": "Hf2NiAs2", "space_group": "P6_3/mmc", "property": "orbital make-up of the electronic states", "method": {"name": "r²SCAN, with Löwdin's projections of the states", "program": "our DFT code", "known_error": "In our tests on 61 crystals, our DFT code and VASP agreed within 0.05 eV on a centre and 1 point on a share nine times in ten, but another choice of orbitals often changes a share by 10 to 60% of itself, and typically moves a centre by 0.1 eV, or by 0.3 for an early metal's d and 0.7 for a metal's p."}, "notes": ["Our DFT code projects the states on free atoms' orbitals, made orthogonal by Löwdin's method, and our own script averages over energy, so counts and shares are approximate.", "A shell's centre is the mean energy of the middle 80% of its filled states, over all its element's atoms, and its marks are the means around their 10% and 90% points. Its count includes its share of the bonds, so a formally empty shell has one too.", "Energies are from the Fermi level, and states are counted down to −12 eV, or −17 for Hf 5d, As 4s and As 4p. A shell may have gaps between its marks, so its centre is a mean and needn't be a level. Weight in a distant band can pull a mark far out, and the centre too.", "Densities of states are of both spins, and are converged to about 5%, except beside narrow peaks and in dips. Those at the Fermi level are averaged over about 0.1 eV, so beside a steep edge they take in its tail.", "The rest of the states lies in shells that aren't named, such as most elements' outer s, or in no orbital, as between the atoms. Most metals' empty p shells aren't projected on, so their neighbours' counts and shares take in part of that weight.", "These states are calculated without spin–orbit coupling, which would split Hf 5d."], "values": {"filled_shells": {"Hf 5d": {"electrons_per_atom": 3.2, "centre_eV": -3.56, "lower_mark_eV": null, "upper_mark_eV": -0.8}, "Ni 3d": {"electrons_per_atom": 8.9, "centre_eV": -2.72, "lower_mark_eV": -4.8, "upper_mark_eV": -1.5}, "As 4s": {"electrons_per_atom": 1.5, "centre_eV": -12.81, "lower_mark_eV": -13.8, "upper_mark_eV": -10.4}, "As 4p": {"electrons_per_atom": 3.8, "centre_eV": -4.96, "lower_mark_eV": -7.0, "upper_mark_eV": -2.5}}, "states_at_the_fermi_level_per_eV_per_atom": 0.13, "mean_states_per_eV_per_atom_in_ranges_from_the_fermi_level": {"−1.5 to 0 eV": 0.33, "−0.3 to 0 eV": 0.11, "0 to 0.3 eV": 0.22, "0 to 1.5 eV": 0.5}, "shares_at_the_fermi_level_percent": {"Hf 5d": 73, "Ni 3d": 9, "As 4p": 8, "As 4s": 2, "the rest": 8}, "states_at_the_fermi_level_per_eV_per_atom_of_its_element": {"Hf 5d": 0.23, "Ni 3d": 0.057, "As 4s": 0.006, "As 4p": 0.026}}, "structure": {"cell": {"a": 3.889, "c": 12.98}, "sites": [["Hf", "4f", "1/3", "2/3", 0.6124], ["Ni", "2b", 0, 0, 0.25], ["As", "2a", 0, 0, 0], ["As", "2c", "1/3", "2/3", 0.25]], "relaxed_in": "r²SCAN", "starting_structure": "a calculated one from the Open Quantum Materials Database"}, "ground_state": {"method": "r²SCAN", "program": "our DFT code", "energy_above_hull_meV_per_atom": 11, "magnetic_order": "none"}, "notes_on_the_results": {"notes": ["Part of Hf 5d lies far down, among the s bands, which pull its lower mark down to −9.2 eV, so that isn't given as a value.", "Within 1.5 eV of the Fermi level the density of states, per eV and atom and averaged over about 0.1 eV, is highest (0.98) at the lower end of that range. Within 1.5 eV of the Fermi level it is lowest (0.099) at −0.15 eV."]}, "run_times": {"this_property": ["Our DFT code, r²SCAN single point with density of states (10 atoms, 363 k-points, 2,000-point k-mesh for the density of states): 18 s on 16 vCPUs (AMD EPYC)."]}}